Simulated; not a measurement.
{"formula": "C14H16N2S", "space_group": "P-1", "property": "electric field gradients and quadrupole couplings", "method": {"name": "r²SCAN+rVV10", "program": "dft", "known_error": "In our tests on 74 crystals, 83 quadrupole couplings of various elements lay typically 10% from the measured ones, and within 25% four times in five, though small ones can be far off."}, "notes": ["The gradients are for atoms at rest. Vzz is the tensor's principal value of largest size. A coupling is the size of eQVzz/h, for the isotope's tabulated quadrupole moment Q (Stone, IAEA, INDC(NDS)-0833, 2021). A site's number counts its element's sites in the structure's order.", "Our tests had no ²H, and no ¹⁴N in a molecule. Where water or a CH₃, NH₃ or NH₄ group turns, a measured coupling is an average, and can be far smaller.", "The remaining notes are on the crystal's structure and ground state.", "In a crystal of molecules, the gap in r²SCAN+rVV10 was typically 35 to 45% narrower than by G₀W₀ in our tests."], "caution": "Some of these results are doubtful; see the notes after them.", "values": {"sites": {"C1": {"Vzz_1e21_V_per_m2": 3.12, "asymmetry": 0.09}, "C2": {"Vzz_1e21_V_per_m2": -0.84, "asymmetry": 0.46}, "C3": {"Vzz_1e21_V_per_m2": 0.72, "asymmetry": 0.13}, "C4": {"Vzz_1e21_V_per_m2": 2.77, "asymmetry": 0.1}, "C5": {"Vzz_1e21_V_per_m2": 0.33, "asymmetry": 0.38}, "C6": {"Vzz_1e21_V_per_m2": 3.1, "asymmetry": 0.16}, "C7": {"Vzz_1e21_V_per_m2": 2.86, "asymmetry": 0.16}, "C8": {"Vzz_1e21_V_per_m2": -0.71, "asymmetry": 0.5}, "C9": {"Vzz_1e21_V_per_m2": -2.08, "asymmetry": 0.58}, "C10": {"Vzz_1e21_V_per_m2": 2.67, "asymmetry": 0.18}, "C11": {"Vzz_1e21_V_per_m2": -0.73, "asymmetry": 0.47}, "C12": {"Vzz_1e21_V_per_m2": 3.02, "asymmetry": 0.15}, "C13": {"Vzz_1e21_V_per_m2": 2.26, "asymmetry": 0.51}, "C14": {"Vzz_1e21_V_per_m2": -1.71, "asymmetry": 0.51}, "H1": {"Vzz_1e21_V_per_m2": 2.75, "asymmetry": 0.01, "isotope": "2H", "quadrupole_coupling_size_MHz": 0.19, "highest_NQR_line_MHz": 0.143}, "H2": {"Vzz_1e21_V_per_m2": 2.75, "asymmetry": 0.02, "isotope": "2H", "quadrupole_coupling_size_MHz": 0.19, "highest_NQR_line_MHz": 0.144}, "H3": {"Vzz_1e21_V_per_m2": 2.8, "asymmetry": 0.02, "isotope": "2H", "quadrupole_coupling_size_MHz": 0.194, "highest_NQR_line_MHz": 0.147}, "H4": {"Vzz_1e21_V_per_m2": 2.79, "asymmetry": 0.01, "isotope": "2H", "quadrupole_coupling_size_MHz": 0.193, "highest_NQR_line_MHz": 0.145}, "H5": {"Vzz_1e21_V_per_m2": 2.82, "asymmetry": 0.02, "isotope": "2H", "quadrupole_coupling_size_MHz": 0.195, "highest_NQR_line_MHz": 0.147}, "H6": {"Vzz_1e21_V_per_m2": 2.85, "asymmetry": 0.06, "isotope": "2H", "quadrupole_coupling_size_MHz": 0.197, "highest_NQR_line_MHz": 0.151}, "H7": {"Vzz_1e21_V_per_m2": 2.84, "asymmetry": 0.06, "isotope": "2H", "quadrupole_coupling_size_MHz": 0.196, "highest_NQR_line_MHz": 0.15}, "H8": {"Vzz_1e21_V_per_m2": 2.74, "asymmetry": 0.03, "isotope": "2H", "quadrupole_coupling_size_MHz": 0.189, "highest_NQR_line_MHz": 0.144}, "H9": {"Vzz_1e21_V_per_m2": 2.9, "asymmetry": 0.06, "isotope": "2H", "quadrupole_coupling_size_MHz": 0.201, "highest_NQR_line_MHz": 0.153}, "H10": {"Vzz_1e21_V_per_m2": 3.72, "asymmetry": 0.18, "isotope": "2H", "quadrupole_coupling_size_MHz": 0.257, "highest_NQR_line_MHz": 0.205}, "H11": {"Vzz_1e21_V_per_m2": 3.04, "asymmetry": 0.11, "isotope": "2H", "quadrupole_coupling_size_MHz": 0.21, "highest_NQR_line_MHz": 0.163}, "H12": {"Vzz_1e21_V_per_m2": 2.75, "asymmetry": 0.24, "isotope": "2H", "quadrupole_coupling_size_MHz": 0.19, "highest_NQR_line_MHz": 0.154}, "H13": {"Vzz_1e21_V_per_m2": 2.78, "asymmetry": 0.01, "isotope": "2H", "quadrupole_coupling_size_MHz": 0.192, "highest_NQR_line_MHz": 0.145}, "H14": {"Vzz_1e21_V_per_m2": 2.87, "asymmetry": 0.07, "isotope": "2H", "quadrupole_coupling_size_MHz": 0.198, "highest_NQR_line_MHz": 0.152}, "H15": {"Vzz_1e21_V_per_m2": 2.77, "asymmetry": 0.0, "isotope": "2H", "quadrupole_coupling_size_MHz": 0.192, "highest_NQR_line_MHz": 0.144}, "H16": {"Vzz_1e21_V_per_m2": 2.88, "asymmetry": 0.06, "isotope": "2H", "quadrupole_coupling_size_MHz": 0.199, "highest_NQR_line_MHz": 0.152}, "N1": {"Vzz_1e21_V_per_m2": -8.31, "asymmetry": 0.35, "Vzz_axis": "at 88° to the line to its nearest atom, an H", "isotope": "14N", "quadrupole_coupling_size_MHz": 4.11, "highest_NQR_line_MHz": 3.44}, "N2": {"Vzz_1e21_V_per_m2": -5.5, "asymmetry": 0.87, "Vzz_axis": "at 57° to its shortest bond (to C)", "isotope": "14N", "quadrupole_coupling_size_MHz": 2.72, "highest_NQR_line_MHz": 2.63}, "S": {"Vzz_1e21_V_per_m2": 17.3, "asymmetry": 0.85, "isotope": "33S", "quadrupole_coupling_size_MHz": 29.0, "highest_NQR_line_MHz": 16.2}}}, "structure": {"cell": {"a": 5.672, "b": 10.254, "c": 11.731, "alpha": 64.99, "beta": 78.19, "gamma": 88.48}, "sites": [["C", "2i", 0.0185, 0.3933, 0.363], ["C", "2i", 0.0018, 0.826, 0.8845], ["C", "2i", 0.0161, 0.0367, 0.6626], ["C", "2i", 0.0422, 0.2991, 0.3045], ["C", "2i", 0.1253, 0.897, 0.7387], ["C", "2i", 0.1477, 0.7996, 0.6711], ["C", "2i", 0.1957, 0.6102, 0.5524], ["C", "2i", 0.2102, 0.8927, 0.9146], ["C", "2i", 0.3274, 0.7983, 0.0206], ["C", "2i", 0.3606, 0.8028, 0.5853], ["C", "2i", 0.3572, 0.9282, 0.7764], ["C", "2i", 0.3851, 0.7091, 0.5265], ["C", "2i", 0.3831, 0.8332, 0.1121], ["C", "2i", 0.4693, 0.3931, 0.8867], ["H", "2i", 0.0006, 0.7084, 0.9262], ["H", "2i", 0.003, 0.1091, 0.7102], ["H", "2i", 0.1268, 0.0933, 0.5656], ["H", "2i", 0.1798, 0.1436, 0.0885], ["H", "2i", 0.164, 0.9847, 0.3474], ["H", "2i", 0.1666, 0.471, 0.3405], ["H", "2i", 0.2083, 0.3057, 0.2364], ["H", "2i", 0.161, 0.9907, 0.9264], ["H", "2i", 0.2162, 0.5359, 0.5078], ["H", "2i", 0.2589, 0.5534, 0.7993], ["H", "2i", 0.3471, 0.93, 0.1255], ["H", "2i", 0.3737, 0.5708, 0.9204], ["H", "2i", 0.4443, 0.0367, 0.7206], ["H", "2i", 0.5116, 0.8767, 0.5673], ["H", "2i", 0.4906, 0.849, 0.7783], ["H", "2i", 0.4462, 0.2884, 0.5381], ["N", "2i", 0.3678, 0.5188, 0.8626], ["N", "2i", 0.408, 0.6691, 0.0229], ["S", "2i", 0.4507, 0.2976, 0.7947]], "relaxed_in": "r²SCAN+rVV10", "starting_structure": "a measured one from the Crystallography Open Database"}, "ground_state": {"method": "r²SCAN+rVV10", "program": "dft", "energy_above_hull_meV_per_atom": 170, "magnetic_order": "none"}, "notes_on_the_results": {"notes": ["By Löwdin's projections, N1's p orbital along the axis of Vzz holds 1.69 electrons, and the two across it 1.28 each on average; N2's p orbital along the axis of Vzz holds 1.52 electrons, and the two across it 1.23 each on average. These counts move charge from anions to cations, so they compare only between sites with like neighbours, and to about 0.03 electron. In our tests such counts followed large changes of a gradient, but not always those of about 10%.", "Where the asymmetry is near 1, Vzz's sign and axis say little.", "The remaining notes are on the crystal's structure and ground state.", "Its volume ends 8% smaller than in the measured structure from which it began. The calculation leaves out thermal and zero-point expansion."]}, "run_times": {"this_property": ["r²SCAN+rVV10 single point with electric field gradients (66 atoms, 72 k-points): 28 s on 16 vCPUs (AMD EPYC).", "r²SCAN+rVV10 single point (66 atoms, 72 k-points): 38 s on 16 vCPUs (AMD EPYC).", "Together these used 18 vCPU-minutes."]}}